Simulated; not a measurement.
{"formula": "NaTlZnCl4", "space_group": "P2_1/m", "property": "relaxed structure and formation energy", "method": {"name": "r²SCAN+rVV10", "program": "our DFT code"}, "notes": ["A learned potential took the relaxation's first steps, and DFT finished it. No distortion of lower symmetry was looked for, except any that an order of spins or orbitals brings, so the crystal may be unstable against one.", "The values with spin–orbit coupling rest on a further run, with no atom moved. All the others leave it out. In our tests on six compounds, our DFT code and VASP differed by 0.01 eV per atom on average in the coupling's effect on the formation energy.", "The hull is built from a list of measured and predicted phases of these elements, in the same method. Most of those were relaxed by a learned potential and then loosely by DFT, which in a few left the potential's cell as it was.", "Without spin–orbit coupling, which lowers free atoms of Tl, Pb, Bi and Po, the cohesive energy is too high.", "A label such as Cl1 counts that element's sites, in the structure's order.", "The formation energy is relative to bcc Na, hcp Tl, hcp Zn and Cl₂ molecules.", "Our list of phases has no other structure of this formula, so none was compared.", "Without spin–orbit coupling, the gap in r²SCAN+rVV10 of a halide of Tl or Pb is typically about 10% too narrow.", "With spin–orbit coupling a gap in r²SCAN+rVV10 is usually too narrow, so it needn't be nearer the real one than the gap without."], "structure": {"cell": {"a": 6.572, "b": 6.839, "c": 8.453, "beta": 108.01}, "sites": [["Na", "2e", 0.2236, 0.25, 0.0569], ["Tl", "2e", 0.2446, 0.25, 0.5606], ["Zn", "2e", 0.7748, 0.25, 0.178], ["Cl", "2e", 0.551, 0.25, 0.9171], ["Cl", "2e", 0.5897, 0.25, 0.3622], ["Cl", "4f", -0.0069, 0.4954, 0.7785]], "relaxed_in": "r²SCAN+rVV10", "before_relaxation": {"source": "a calculated one from the Alexandria database", "space_group": "P2_1/m", "cell": {"a": 6.869, "b": 7.146, "c": 8.546, "beta": 106.98}, "sites": [["Na", "2e", 0.2194, 0.25, 0.0547], ["Tl", "2e", 0.2513, 0.25, 0.5648], ["Zn", "2e", 0.7616, 0.25, 0.1745], ["Cl", "2e", 0.5471, 0.25, 0.9163], ["Cl", "2e", 0.5677, 0.25, 0.3504], ["Cl", "4f", 0.0141, 0.5028, 0.78]]}}, "values": {"formation_energy_eV_per_atom": -1.571, "energy_above_hull_meV_per_atom": 20, "cohesive_energy_eV_per_atom": 3.06, "band_gap_eV": 4.57, "gap_is_direct": false, "least_direct_gap_eV": 4.79, "density_g_per_cm3": 3.99, "volume_Å3_per_atom": 25.81, "magnetic_order": "none", "formation_energy_with_spin_orbit_eV_per_atom": -1.544, "band_gap_with_spin_orbit_eV": 4.24, "least_direct_gap_with_spin_orbit_eV": 4.51, "dimensions_of_bonding": 3, "is_polar": false, "nearest_neighbours_Å": {"Zn–Cl": 2.24, "Na–Cl": 2.76, "Tl–Cl": 3.06}, "neighbours": {"Na": "6 Cl at 2.76 to 2.93 Å [NaCl₆ trigonal prism]", "Tl": "8 Cl at 3.06 to 3.59 Å [1 more Cl at 4.11 Å]", "Zn": "4 Cl (1 at 2.24, 1 at 2.25 and 2 at 2.27 Å) [ZnCl₄ tetrahedron, angles 100 to 112°]", "Cl1": "1 Zn at 2.24 Å, 1 Na at 2.76 Å and 1 Tl at 3.06 Å", "Cl2": "1 Zn at 2.25 Å, 1 Na at 2.93 Å and 3 Tl (1 at 3.21 and 2 at 3.59 Å)", "Cl3": "1 Zn at 2.27 Å, 2 Na at 2.87 and 2.91 Å and 2 Tl at 3.29 and 3.30 Å"}, "shortest_distances_of_other_pairs_Å": {"Na–Zn": 3.41, "Tl–Zn": 3.72}, "lowest_mixture_of_other_formulas": [{"formula": "Na2ZnCl4", "space_group": "Pnma", "share_of_atoms": 0.5, "formation_energy_eV_per_atom": -1.849, "structure_is_from": "the Materials Project"}, {"formula": "Tl2ZnCl4", "space_group": "P2_1/m", "share_of_atoms": 0.5, "formation_energy_eV_per_atom": -1.335, "structure_is_by_analogy": true}], "energy_above_that_mixture_meV_per_atom": 20}, "notes_on_the_results": {"notes": ["Through its 6 Cl, Na shares faces with 2 Tl, edges with 2 Na and 2 Zn, and corners with 6 Tl and 2 Zn. Through its 8 Cl, Tl shares faces with 2 Na, edges with 4 Tl and 3 Zn, and corners with 6 Na, 2 Tl and 2 Zn. Through its 4 Cl, Zn shares edges with 2 Na and 3 Tl, and corners with 2 Na and 2 Tl.", "No moments survive from a start with parallel spins.", "The band gap is indirect, from a point near k = (0, 0.3, 0.5) to a point near k = (0.5, 0.39, 0). The least direct gap lies at the zone-boundary point k = (0, 0, 0.5). Here k is in the reciprocal axes of the conventional cell."], "on_the_method": {"known_error": "On compounds with a large volume per atom in our tests, it missed measured formation enthalpies by 0.06 eV per atom and volumes by 1.7% on average. Its competing phases and elements may have used any of our builds. Put on one zero, their energies agreed within 0.13 meV per atom in nine of ten, but about one magnetic run in fifty ended in another state."}}, "run_times": {"relaxation_and_ground_state": ["The learned potential PET-MAD, first guess at the structure, which DFT may not use (14 atoms): 11 s on 4 vCPUs (AMD EPYC).", "Our DFT code, r²SCAN+rVV10 single point, 2 runs (14 atoms): 14 s (3×3×3 k-mesh) and 32 s (24 k-points, spin-polarised) on 4 vCPUs (Intel Xeon).", "Our DFT code, r²SCAN+rVV10 relaxation, 2 runs (14 atoms): 6 s (24 k-points, 7 steps) and 17 s (120 k-points, 2 steps) on 16 vCPUs.", "Our DFT code, r²SCAN+rVV10 single point with band energies, 2 runs (14 atoms, 24 k-points): 6 s (bands at 86 k-points) and 11 s (bands at 57 k-points) on 16 vCPUs.", "Our DFT code, r²SCAN+rVV10 single point with band energies (14 atoms, 24 k-points, bands at 10 k-points): 15 s on 4 vCPUs (Intel Xeon).", "Our DFT code, r²SCAN+rVV10+SOC single point with band energies, 2 runs (14 atoms, 3×3×3 k-mesh): 16 s (bands at 14 k-points) and 29 s (with a search for the band edges over many further k-points) on 16 vCPUs (Intel Xeon).", "Together these used 27 vCPU-minutes."]}}